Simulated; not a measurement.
{"formula": "Sr3Pd4Sn2", "space_group": "C2/m", "property": "optical response and colour of a metal", "method": {"name": "r²SCAN", "program": "dft", "known_error": "In our tests on 21 metals, its reflectance near 633 nm missed the measured one by 4 percentage points in the median, but by 19 to 28 in copper, TiN and AuAl₂, and in an earlier test by 38 in VN."}, "notes": ["The spectrum is that of independent particles, without local fields or spin–orbit coupling. The free electrons' damping isn't calculated, but taken as 0.1 eV. The transitions between bands are smeared by 0.1 eV, and their lifetimes, which would smooth peaks and dips, are left out.", "A reflectance is a flat surface's at normal incidence, and the colour is that of its mirror reflection in daylight. They and ε are means over polarisations. The film is free-standing and has that mean ε, and the sunlight is AM1.5G. The sphere is far smaller than the wavelength, and a value for a range is a mean over photon energy.", "The lowest plasmon is taken as the first energy at which ε₁ rises through zero with an ε₂ under 2, or under 5 if that zero is sharp. The strongest peak of energy loss can lie far higher. Over 8 eV ε₁ often grazes zero, so the plasmon can be many eV wide, and another zero could have counted. Its energy hasn't been tested against measurement."], "structure": {"cell": {"a": 11.07, "b": 4.604, "c": 8.974, "beta": 99.83}, "sites": [["Sr", "2a", 0, 0, 0], ["Sr", "4i", 0.3758, 0, 0.6155], ["Pd", "4i", 0.0873, 0, 0.6361], ["Pd", "4i", 0.2657, 0, 0.9144], ["Sn", "4i", 0.3202, 0, 0.2195]], "relaxed_in": "r²SCAN", "starting_structure": "a calculated one from the Open Quantum Materials Database"}, "values": {"unscreened_plasma_energy_of_free_electrons_eV": 3.81, "least_unscreened_plasma_energy_over_polarisations_eV": 1.49, "polarisation_of_plasmon_and_onset": "in the direction in which the crystal conducts best", "lowest_plasmon_eV": 10.67, "interband_onset_eV": null, "reflectance_percent": {"450 nm": 42, "550 nm": 53, "633 nm": 59, "650 nm": 61}, "permittivity_at_633_nm": {"ε1": -5.2, "ε2": 9.3}, "interband_ε2": {"0.5 eV": 50, "0.75 eV": 24, "1 eV": 22, "1.25 eV": 24, "1.5 eV": 17, "2 eV": 9.0, "3 eV": 5.9, "5 eV": 5.0}, "plasmonic_quality_−ε1/ε2_at_633_nm": 0.55, "colour_CIELAB": {"L*": 78, "a*": 2, "b*": 11, "C*": 12}, "sunlight_absorbed_by_an_opaque_piece_percent": 41, "daylight_through_a_10_nm_film_percent": 46, "width_of_hyperbolic_range_eV": 0.53, "absorption_of_a_small_sphere_in_water_um2_per_um3": {"400 to 700 nm": 32, "700 to 1350 nm": 4.9}, "mean_interband_ε2_from_800_to_2500_nm": 25}, "ground_state": {"method": "r²SCAN", "program": "dft", "energy_above_hull_meV_per_atom": 17, "magnetic_order": "none"}, "notes_on_the_results": {"notes": ["The free electrons' plasma energy is 3.81 eV (5.5 along b, 3.4 at 26° from c and 1.5 at 16° from a). The plasmon is given for light polarised in the direction in which the crystal conducts best. That polarisation's ε₁ first rises through zero at 3.62 eV, but with an ε₂ of 4.8 that is too damped to count as a plasmon. With such a loss a zero counts only if its width is under a fifth of its energy, and this one's width is more than that energy. The lowest zero that is sharp, or has little loss, is the plasmon at 10.67 eV.", "For light polarised in the direction in which the crystal conducts best, the ε₂ of the transitions between bands is already over 1 at 0.3 eV, the lowest energy that is looked at, so no onset is given. A clear window, in which it stays under 1 just above the plasmon, is looked for only where the plasmon lies under 5 eV.", "At 633 nm, by axis, ε is −9.0 + 9.1i at 27° from c, −8.5 + 6.9i along b and 2.1 + 12i at 18° from a. Depending on the polarisation, the reflectance runs from 42 to 69%, a contrast of 27 points.", "The absorption of a small sphere of it in water has no strong, clear peak between 0.5 and 5 eV, but rises to 76 μm² per μm³ by 5 eV. The sphere's plasmon needs ε₁ near −3.5 and a small ε₂.", "From 0.65 eV to 1.18 eV the crystal is hyperbolic: ε₁ is negative for one polarisation and positive for another, and in both larger in size than ε₂. The loss matters least at 0.96 eV, where ε is −42 + 20i along b and 18 + 9.5i at 30° from a. Its lower end is set by the positive ε₁, and just beyond it ε is 11 + 11i at 11° from a. Its upper end is set by the positive ε₁, and just beyond it ε is 21 + 22i at 32° from a."]}, "run_times": {"this_property": ["r²SCAN single point with independent-particle optics (9 atoms, 288 k-points, 98 empty bands, k·p interpolation between the k-points): 43 min on 4 vCPUs (AMD EPYC)."]}}